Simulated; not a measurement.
{"subject": "Segregation of Cl in place of Cu to the coincidence interface of Al-terminated θ-CuAl2(001) with N-terminated WC-type TaN(0001)", "series": ["Guests in place of Cu at the coincidence interface of Al-terminated θ-CuAl2(001) with N-terminated WC-type TaN(0001), in which the guest changes", "Cl in place of Cu at the interfaces of CuAl2 (θ phase), in which the other material or the faces that meet changes"], "method": "Plane-wave PAW r²SCAN, at a cutoff of 510 eV, with no spin–orbit coupling, zero-point energy or entropy. The periodic cell has 210 sites and one guest for every 1.08 nm² of the interface, 8.5 Å from its images. Its size is fixed, and its second interface, whose atoms are held, is 13.8 Å away across the CuAl2. The learned potential PET-MAD proposed forms at the interface from 42 starts. r²SCAN relaxed 6 of those forms, mostly the likeliest to be lowest. The perfect crystal, in a cell of 96 sites, was searched likewise. Throughout, the perfect crystal included, the guest replaces one Cu atom. It may prefer another sort of site, which isn't compared here. A guest beside a vacancy wasn't tried, and a large one may lie lower there. Nor was it tried on the sites of the TaN or inside that, where it may lie lower. Relaxations ran to 0.015 eV/Å, looser than the program's default, on 4 k-points with a Gaussian smearing of 0.25 eV. Each energy is a single point on 24 k-points, at a smearing of 0.15 eV, with a search for lower electronic states, extrapolated to no smearing. In those the program solves a few k-points and interpolates to the rest, which isn't its default, and the search's trials take a coarser mesh. The other cells' meshes are about as dense. The other methods are such single points on r²SCAN's lowest structures, scaled to their own volume of CuAl2: PBEsol (480 eV, lengths × 1.0011) and RPBE (480 eV, lengths × 1.0199). Neighbours are an element's atoms up to 1.25 times as far as its nearest. A Bader charge is left out where the program warned that the basins are ill-defined. A segregation energy is a form's energy less that of the guest's lowest form in the perfect crystal, so a negative one means that the interface binds it. Whether the guest would dissolve or precipitate isn't tested.", "known_errors": "In our tests on 6 cases at interfaces, twice the area moved the lowest segregation energy by 0.04 eV on average (8% of the mean size, and at most 0.11 eV), and the change in the work of separation by 0.07 eV on average (8% of the mean size, and at most 0.18 eV). Harder searches on other potentials found a form over 0.05 eV lower, in the bulk or at the interface, in none of 20 random cases, and on the faces in 4 of 20. None of those tests had a compound wire or SiO2. ", "lab_check": "Too few measurements could be compared to pass or fail our segregation energies at interfaces. Against the only one, a loosely measured enthalpy at Al's interface with Al₂O₃, r²SCAN bound the guest too weakly, by 57% of the measured size.", "clean_interface": {"method": "r²SCAN", "surface_cells_of_wire_and_partner": [3, 15], "angle_between_their_shortest_lattice_vectors_deg": 15.0, "wire_strain_percent": 0, "partner_principal_strains_percent": [0.1, -3.7], "wire_thickness_A": 13.8, "partner_thickness_A": 9.8, "wire_atoms_in_a_full_layer": 18, "wire_atoms_added_at_the_interface": 15, "wires_outer_layers": [{"atoms": 14, "spacing_from_the_partners_first_layer_A": 1.09}], "pairs_across_the_interface": {"Al-N": {"shortest_A": 1.87, "within_2.3_A": {"pairs_per_nm2": 38.9, "mean_A": 1.99}}, "Al-Ta": {"shortest_A": 2.94, "within_3.49_A": {"pairs_per_nm2": 38.9, "mean_A": 3.05}}, "Cu-N": {"shortest_A": 3.08}}, "work_of_separation_J_m2": 5.45, "parted_face": "The faces keep the interface's own arrangement or number of atoms, so they aren't both perfect.", "work_of_parting_one_layer_within_the_wire_J_m2": 2.54, "found_by": "learned potentials' searches over translations and the number of the wire's formula units, with the lowest forms relaxed in r²SCAN. The orientation and termination were chosen, and the interface was kept sharp.", "antisites": "The clean interface already has Cu on or near sites of the crystal's Al (2.6 to 3.2 Å from the plane) and Al on a site of the crystal's Cu (3.6 Å from the plane). Sites here are named by their atoms in the clean cell. So a guest or vacancy in such an atom's place is really on the other sublattice, and its binding includes that antisite's removal, while the other element in its place restores the crystal's order."}, "in_the_perfect_crystal": [{"form": "off its site, with one Cu site left empty 2.8 Å away", "r²SCAN": {"site_without_the_guest": {"neighbours": "2 Cu at a mean 2.40 Å and 8 Al at a mean 2.56 Å", "Voronoi_volume_A3": 12.1}, "guest_off_that_site_A": 2.82, "guest_to_neighbours_A": {"Al": [2.3, 2.3, 2.41, 2.42], "Cu": [3.12, 3.12, 3.26, 3.68, 3.69, 3.85, 3.85, 3.86, 3.86]}, "guest_Voronoi_volume_A3": 16.5, "largest_move_of_the_host_A": 0.69}}], "at_the_interface": [{"form": "off its site, 2.0 Å from the plane, with one Cu site (the roomiest) left empty 1.5 Å away", "such_places_per_nm2": 0.93, "r²SCAN": {"site_without_the_guest": {"neighbours": "7 Al at a mean 2.63 Å and 2 Cu at a mean 2.51 Å", "Voronoi_volume_A3": 15.8}, "guest_off_that_site_A": 1.53, "guest_to_neighbours_A": {"Cu": [2.44], "Al": [2.59, 2.74, 2.79, 3.06, 3.11, 3.24], "N": [3.0, 3.0, 3.42, 3.66]}, "guest_Voronoi_volume_A3": 18.7, "largest_move_of_the_host_A": 0.51, "segregation_energy_eV": -2.52}}, {"form": "in place of Cu, 2.1 Å from the plane", "such_places_per_nm2": 0.93, "r²SCAN": {"site_without_the_guest": {"neighbours": "2 Cu at a mean 2.56 Å and 9 Al at a mean 2.75 Å", "Voronoi_volume_A3": 14.2}, "guest_off_that_site_A": 0.66, "guest_to_neighbours_A": {"Al": [2.33, 2.39, 2.39, 2.88], "Cu": [2.54], "N": [2.99, 3.06, 3.08]}, "guest_Voronoi_volume_A3": 16.2, "largest_move_of_the_host_A": 0.27, "segregation_energy_eV": -1.71}}, {"form": "in place of Cu, 2.5 Å from the plane", "such_places_per_nm2": 0.93, "r²SCAN": {"site_without_the_guest": {"neighbours": "4 Cu at a mean 2.64 Å and 6 Al at a mean 2.58 Å", "Voronoi_volume_A3": 13.6}, "guest_off_that_site_A": 0.47, "guest_to_neighbours_A": {"Al": [2.34, 2.38, 2.4], "Cu": [2.56, 2.89, 3.02, 3.08], "N": [3.06, 3.09, 3.1]}, "guest_Voronoi_volume_A3": 16.5, "largest_move_of_the_host_A": 0.42, "segregation_energy_eV": -1.5}}, {"form": "in place of Cu, 2.2 Å from the plane (the tightest site)", "such_places_per_nm2": 0.93, "r²SCAN": {"site_without_the_guest": {"neighbours": "6 Al at a mean 2.54 Å, 3 Cu at a mean 2.50 Å and 1 N at a mean 3.08 Å", "Voronoi_volume_A3": 12.8}, "guest_off_that_site_A": 1.07, "guest_to_neighbours_A": {"Cu": [2.25, 2.35], "Al": [2.32, 2.33, 2.82], "N": [2.86, 3.24, 3.29]}, "guest_Voronoi_volume_A3": 15.1, "largest_move_of_the_host_A": 0.5, "segregation_energy_eV": -0.87}}, {"form": "in place of Cu, 3.3 Å from the plane", "such_places_per_nm2": 0.93, "r²SCAN": {"site_without_the_guest": {"neighbours": "6 Al at a mean 2.50 Å and 3 Cu at a mean 2.72 Å", "Voronoi_volume_A3": 13.5}, "guest_off_that_site_A": 0.92, "guest_to_neighbours_A": {"Al": [2.25, 2.42, 2.5], "Cu": [2.59, 3.09]}, "guest_Voronoi_volume_A3": 17.0, "largest_move_of_the_host_A": 0.58, "segregation_energy_eV": -0.8}}], "lowest_form": {"segregation_energy_eV": {"r²SCAN": -2.52, "PBEsol": -2.64, "RPBE": -2.25}, "agreement": "The methods agree on the sign. In r²SCAN, PBEsol and RPBE the interface binds the guest. They span 0.39 eV, or 15% of the largest."}, "cohesion": {"method": "The cell is parted between its two materials by 13 Å of vacuum, with a dipole correction, and relaxed. The change in the work of separation is the guest's energy on the faces less that in its lowest form at the interface (Rice and Wang's measure), so a positive one strengthens it and a negative one embrittles it. This is ideal brittle parting, with no plasticity, and it matters only as far as the guest gathers there. r²SCAN relaxed 3 of the potential's forms on the faces. The two materials stay joined at the cell's second interface.", "lab_check": "This sort missed its lab check, of the sign of a guest's effect on adhesion. With the guest in the lowest form that counted on either face, r²SCAN (in some cases r²SCAN+rVV10) had the right sign in 12 of 13 cases where it lowers a measured adhesion, and in 6 of 11 where it raises one (3 of 11 before we found values on oxides' faces unsound, and stopped counting them). With the guest kept on the wire's face those were 9 of 13 and 9 of 11. Most of the measurements are loose, and a bare face can be far more reactive than a real one.", "doubts": ["Some of these results are doubtful; see the notes after them."], "with_the_guest_on_the_face_of_the_wire": {"form": "1.5 Å beyond the outermost plane of the face of CuAl2, with one Cu site left empty 2.9 Å away", "r²SCAN": {"site_without_the_guest": {"neighbours": "5 Al at a mean 2.46 Å and 1 Cu at a mean 2.61 Å"}, "guest_off_that_site_A": 2.89, "guest_to_neighbours_A": {"Al": [2.15]}, "largest_move_of_the_host_A": 1.26, "guest_Bader_charge_e": -0.86, "change_in_work_function_eV": 0.28}}, "with_the_guest_on_the_face_of_the_other_material": "No form there counted, so there's no value, though that parting may be the easier one.", "notes_on_the_results": {"doubts": ["Relaxed again without the guest, the host of the form on the CuAl2 ends in another form, 0.35 eV below the clean parted cell in r²SCAN. The guest's energies there count from that host. If it takes that form only once the guest has gone, they're too high by as much.", "A form that counts on the faces moves three or more of the host's atoms by over 0.6 Å in this narrow cell, so its energy may depend on the coverage. ", "The clean CuAl2 parts more easily within itself, so this isn't where the joint would break, and its own atoms may also gain by staying on the other face.", "So its faces are metastable, and the value of a guest that disturbs them is unsure by up to about 1.4 eV."]}}, "structure": {"about": "The lowest form at the interface, relaxed in r²SCAN, in Å, from the guest outwards. The interface is normal to z.", "cell": [[6.001, 6.001, 0.0], [-12.001, 6.001, 0.0], [1.585, -1.301, 23.64]], "atoms": "Cl 0.00 0.00 0.00; Cu 1.29 0.94 -1.84; Al 1.11 -2.15 -0.93; Al 1.93 1.35 1.40; Al -0.94 2.19 1.45; N -1.40 0.71 2.55; N 1.56 -0.15 2.56; Al -1.64 -1.98 -1.65; Al 0.20 2.98 -0.86; Al -2.88 0.25 1.45; Al 2.64 -1.29 1.39; Al -2.64 1.82 -0.85; Cu 3.35 0.23 -0.60; N -0.55 -2.21 2.55; Al 0.40 -1.14 -3.30; Al -2.06 -2.62 1.42; N 0.69 2.62 2.46; Al 0.59 -3.30 1.47; Cu -3.54 -0.70 -0.69; Al -0.81 1.88 -3.14; Cu 2.60 2.72 -0.53; Cu -0.71 -3.91 -0.51; Ta 0.27 1.02 3.92; Al -2.77 0.01 -3.09; N -3.31 -1.39 2.48; Ta -1.71 -0.95 3.92; Ta 1.06 -1.74 3.92; N 2.27 -2.95 2.45; Al 3.24 -0.15 -3.07; Cu 1.23 0.93 -4.29; Al 3.94 -2.22 -0.96; N 3.50 1.82 2.54; N -2.12 3.47 2.42; Cu -1.72 3.98 -1.91; Al 2.18 2.96 -3.04; Al 4.69 0.63 1.41; Al 2.38 -3.04 -3.14; Cu -1.73 -2.09 -4.19; N -4.15 1.44 2.43; Al -3.74 3.08 1.36; Ta 3.09 0.24 3.98; Ta -2.54 1.85 3.95; N 4.28 -0.97 2.51; Cu -4.81 1.00 -1.94; Al 1.43 -4.91 -1.38; Al -4.83 -1.83 1.34; Al -0.82 -0.04 -5.40; Ta 2.28 3.03 3.96; Al -1.73 5.07 1.32; Al 3.45 -4.08 1.39; Ta -0.52 3.85 3.93; Ta -0.92 -3.77 3.98; N -1.33 0.65 5.37; N 1.47 -0.15 5.39; Al -3.79 3.03 -3.11; N -0.53 -2.15 5.39; Cu 5.82 -0.58 -0.54; Al -5.73 1.05 1.33; Ta -4.53 -0.16 3.94; Al 5.46 -2.13 1.42; N 0.67 2.64 5.38; Al 2.25 -1.08 -5.52; Cu -3.58 4.85 -0.67; Cu -6.02 -0.64 -0.51; Ta 3.87 -2.56 3.95; Cu -1.71 3.95 -4.32; Al 0.33 2.98 -5.45; Al 0.33 -3.04 -5.42; Al -5.40 3.03 -0.83; Al 5.19 1.79 -3.03; Al -2.65 1.83 -5.38; Ta 1.88 -4.55 3.95; Cu 4.29 -2.05 -4.30; N -3.33 -1.35 5.38; Al 3.28 1.88 -5.30; Cu -4.76 0.96 -4.35; N 2.26 -2.95 5.38; Al -5.70 -1.04 -3.06; N -6.12 -0.56 2.49; Cu 1.29 -5.05 -4.13; Al -3.76 -1.16 -5.39; N 3.47 1.85 5.41; N -2.13 3.45 5.37; N 5.08 -3.76 2.45; N 6.30 1.02 2.49; Cu 1.29 1.00 -6.72; N -4.14 1.44 5.37; Ta -3.32 4.65 3.93; Ta 0.27 1.04 6.86; N 4.27 -0.96 5.39; N 3.08 -5.74 2.43; Al 6.23 -1.09 -2.97; Ta 5.88 -0.56 3.96; Ta -5.33 2.64 3.93; Ta -1.73 -0.95 6.85; Ta 1.07 -1.75 6.85; Cu -1.72 -2.27 -6.71; Al 5.21 0.06 -5.30; Ta 3.07 0.25 6.86; Ta -2.53 1.84 6.84; Al 7.45 -0.17 1.37; Al 3.37 -4.05 -5.47; Al 0.33 -1.11 -7.54; N 7.08 -1.76 2.48; Al -6.75 2.02 -3.15; Ta 2.27 3.04 6.86; Ta -0.53 3.84 6.83; Al -7.76 0.95 -0.91; Ta -0.93 -3.75 6.86; Cu -1.64 3.87 -6.69; Al -2.52 -0.06 -7.63; Al -3.86 4.82 -5.31; N -6.13 -0.56 5.37; Ta -4.52 -0.16 6.84; Cu -4.66 0.78 -6.75; Ta 3.87 -2.56 6.83; Cu 4.24 -1.90 -6.83; N 5.07 -3.76 5.37; Ta -7.33 0.64 3.93; N 6.28 1.05 5.39; Cu 1.34 -4.97 -6.62; N 1.46 -0.15 8.29; N -1.34 0.65 8.29; Ta 1.87 -4.55 6.84; N 3.07 -5.75 5.37; Al -0.48 2.20 -8.15; Al 3.58 0.45 -7.73; N -0.54 -2.15 8.29; Al -5.81 2.86 -5.65; Al -6.71 -0.05 -5.48; Al 2.13 3.10 -7.81; N 0.68 2.63 8.29; Ta -3.33 4.65 6.83; Al -3.73 2.90 -7.56; Al 2.36 -3.13 -8.08; Ta 5.87 -0.55 6.83; N -3.33 -1.35 8.29; Ta -5.33 2.64 6.82; N 7.08 -1.76 5.37; N 2.27 -2.96 8.27; N 3.47 1.85 8.29; N -2.15 3.46 8.25; Al -8.67 -0.04 -3.15; Al -0.27 -3.92 -8.45; N 4.26 -0.96 8.26; N -4.14 1.45 8.25; Cu 1.47 0.85 -9.19; Cu -0.91 0.02 -9.51; Cu -1.99 -2.15 -9.25; Cu 0.79 -1.89 -9.65; Ta 0.27 1.04 9.82; Ta 1.06 -1.75 9.75; Ta -1.73 -0.95 9.77; Al 6.54 -1.08 -7.45; Ta -7.33 0.64 6.83; Al -5.83 -0.91 -8.22; Cu 3.17 -1.24 -9.61; Cu -1.95 4.14 -9.13; Al -2.66 1.72 -9.74; Ta -2.56 1.90 9.73; Ta 3.08 0.26 9.76; N -6.13 -0.56 8.26; N 5.06 -3.75 8.24; N 6.28 1.05 8.27; Ta -0.53 3.83 9.72; Ta -0.94 -3.77 9.77; Ta 2.29 3.04 9.80; N 3.07 -5.75 8.27; Cu -5.09 1.34 -9.16; Ta -4.57 -0.14 9.75; Ta 3.88 -2.55 9.73; Cu 5.42 -0.34 -9.48; Ta 1.88 -4.58 9.75; Cu -0.40 2.06 -10.74; N 7.07 -1.75 8.24; N -1.44 0.67 11.08; N 1.52 -0.19 11.11; Al 2.09 2.80 -10.69; Ta 5.85 -0.55 9.69; Al -8.56 0.04 -7.44; N -0.50 -2.20 11.13; N 0.68 2.69 11.11; Al -4.45 4.07 -9.81; Al 1.15 0.03 -11.48; Al -3.27 -0.59 -11.08; Al -6.93 2.99 -8.84; Al -0.96 -2.13 -11.49; N 2.28 -2.96 11.17; N 3.48 1.86 11.11; N -2.15 3.51 11.05; N -3.31 -1.33 11.32; N 4.29 -0.95 11.12; N -4.20 1.51 11.10; Al 1.99 -2.85 -11.50; Cu 7.76 0.56 -9.16; Ta 4.70 -5.36 9.73; Cu -2.54 3.53 -11.36; Al 4.29 0.72 -11.37; Ta 6.65 -3.35 9.67; Cu -7.57 0.69 -9.54; Al -4.63 1.75 -11.53; Al 5.07 -2.03 -11.41; N -6.15 -0.63 11.14; N 5.09 -3.76 11.09; N 6.27 1.00 11.16; N 3.15 -5.73 11.16; Ta 8.63 -1.34 9.77; N 6.98 -1.76 11.07; Al -6.56 -0.52 -11.46; Al -3.38 6.31 -11.51"}, "run_times": ["relaxations with the learned potential PET-MAD, which propose the guest's sites, 3 runs (96 to 210 atoms): 146 to 952 s each on 16 vCPUs (AMD EPYC, Intel Xeon).", "r²SCAN relaxation, 7 runs (96 atoms): 94 to 353 s each on 8 vCPUs (AMD EPYC, Intel Xeon).", "r²SCAN single point, with a search for lower electronic states, in the DFT code, 2 runs (96 atoms): 359 to 834 s each on 8 vCPUs (AMD EPYC, Intel Xeon).", "PBEsol stresses of the perfect crystal, for its lattice, in the DFT code (6 atoms): 51 s on 16 vCPUs (AMD EPYC).", "PBEsol single point, with a search for lower electronic states, in the DFT code, 2 runs (96 atoms): 186 to 325 s each on 8 vCPUs (Intel Xeon).", "RPBE stresses of the perfect crystal, for its lattice, in the DFT code (6 atoms): 49 s on 16 vCPUs (AMD EPYC).", "RPBE single point, with a search for lower electronic states, in the DFT code, 2 runs (96 atoms): 235 to 282 s each on 8 vCPUs (AMD EPYC, Intel Xeon).", "r²SCAN relaxation, 3 runs (210 atoms): 14 to 67 s each on one H100.", "r²SCAN relaxation, 15 runs (210 atoms): 297 to 1,794 s each on 16 vCPUs (AMD EPYC, AMD EPYC 9755, Intel Xeon, Intel Xeon 6975P-C).", "r²SCAN single point, with a search for lower electronic states, in the DFT code, 6 runs (210 atoms): 59 to 178 s each on one H100.", "r²SCAN single point, with a search for lower electronic states, in the DFT code, 5 runs (210 atoms): 1,012 to 2,442 s each on 16 vCPUs (AMD EPYC 9755, Intel Xeon, Intel Xeon 6975P-C).", "PBEsol single point, with a search for lower electronic states, in the DFT code (210 atoms): 1,659 s on 16 vCPUs (Intel Xeon).", "PBEsol single point, with a search for lower electronic states, in the DFT code, 6 runs (210 atoms): 38 to 117 s each on one H100.", "RPBE single point, with a search for lower electronic states, in the DFT code (210 atoms): 1,037 s on 16 vCPUs (Intel Xeon).", "RPBE single point, with a search for lower electronic states, in the DFT code, 6 runs (210 atoms): 44 to 84 s each on one H100."]}